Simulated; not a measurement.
{"formula": "BaCa3Zn3", "space_group": "R-3m", "property": "orbital make-up of the electronic states", "method": {"name": "r²SCAN, with Löwdin's projections of the states", "program": "our DFT code", "known_error": "In our tests on 61 crystals, our DFT code and VASP agreed within 0.05 eV on a centre and 1 point on a share nine times in ten, but another choice of orbitals often changes a share by 10 to 60% of itself, and typically moves a centre by 0.1 eV, or by 0.3 for an early metal's d and 0.7 for a metal's p."}, "notes": ["Our DFT code projects the states on free atoms' orbitals, made orthogonal by Löwdin's method, and our own script averages over energy, so counts and shares are approximate."], "caution": "The crystal's structure or ground state is in some doubt; see the notes after the results.", "structure": {"cell": {"a": 7.841, "c": 24.504}, "sites": [["Ba", "6c", 0, 0, 0.0761], ["Ca", "18h", 0.1674, 0.8326, 0.2332], ["Zn", "18h", 0.1135, 0.8865, 0.6664]], "relaxed_in": "r²SCAN", "starting_structure": "a calculated one from the Alexandria database"}, "values": {"filled_shells": null, "shares_at_the_fermi_level_percent": null}, "ground_state": {"method": "r²SCAN", "program": "our DFT code", "energy_above_hull_meV_per_atom": 81, "magnetic_order": "ferromagnetic", "kind_of_order_is_decided_in_this_method": false}, "notes_on_the_results": {"notes": ["A run for this analysis departs from the ground state's: a moment differs by 0.28 μB. So one of the two isn't converged, or they are in different states. For that reason its figures, which follow, don't count as the crystal's values. Filled states per atom, of the shells that this analysis covers, with their centre, and in brackets their mean energies around the 10% and the 90% mark: Ba 5p, 6.0 electrons at −14.16 eV (−14.48 to −13.90); Zn 3d, 10.0 electrons at −7.32 eV (−7.63 to −7.06). Energies are from the Fermi level, and states are counted down to −17 eV. A shell may have gaps between its marks, and a little weight in a distant band can pull either one far out.", "A run for this analysis departs from the ground state's: a moment differs by 0.28 μB. So one of the two isn't converged, or they are in different states. For that reason its figures, which follow, don't count as the crystal's values. States at the Fermi level, per eV and per atom of each element: Ba 5d 0.814, Ca 3d 0.548 and Zn 3d 0.005. So the states there are 21% Ba 5d, 42% Ca 3d and 36% in other orbitals. The d shells of Ba and Ca are wide enough to take in part of their neighbours' states, so their shares can be too high. All the states, of both spins, per eV and atom: 0.553 at the Fermi level. Below it they average 0.725 over 0.3 eV and 0.572 over 1.5 eV, and above it 0.900 and 0.970. Within 1.5 eV of the Fermi level, and averaged over about 0.1 eV, that density is highest (1.18) at +1.30 eV. It is lowest (0.32) at −1.30 eV.", "The remaining notes are on the crystal's structure and ground state.", "The magnetic order is undecided, since no order with opposed spins was tried. DFT often gives a metal weak moments that the real one lacks, so this one's may not be real."]}, "run_times": {"this_property": ["Our DFT code, r²SCAN single point with density of states, 4 runs (14 atoms, 10×10×10 k-mesh for the density of states, spin-polarised): from 67 s (6×6×6 k-mesh) to 3.8 min (8×8×8 k-mesh) on 16 vCPUs, summing to 8.9 min.", "Of these, the runs added for the analysis of the shells (methods run: r²SCAN) used 78 vCPU-minutes.", "Of these, the runs added for the analysis of the Fermi level (methods run: r²SCAN) used 65 vCPU-minutes.", "A calculation may also rest on runs that weren't added for it."]}}